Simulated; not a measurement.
{"material": "amorphous Si₅₄Na₃₀Zr₁₆ oxide", "nominal_atomic_percent": {"Na": 11.76, "O": 60.78, "Si": 21.18, "Zr": 6.27}, "how_its_cells_were_made": "The learned potential PET-MAD-S 1.6 cooled 6 melts of about 101 atoms (starting temperature 3500 to 4200 K) at 76 to 92 K/ps, with its pressure corrected to DFT's, to 45% of their starting temperature, and then to 300 K in a few ps. VASP, in r²SCAN+rVV10 without spin, then relaxed each glass's atoms and volume at 0 K. Springs kept the hot anions from pairing. So fast a quench leaves more disorder than a real glass has, and the composition may really crystallise or unmix.", "cell": "Number 3 of 6. One cell's values scatter about the glass's.", "atoms_in_the_cell": {"Na": 12, "O": 62, "Si": 21, "Zr": 7}, "structure": {"method": "A learned potential's quench, last relaxed in r²SCAN+rVV10 by our DFT code.", "cubic_cell_side_angstrom": 11.319, "positions_angstrom": {"Na": [[8.26, 2.7, 9.69], [2.96, 6.19, 4.84], [8.98, 8.75, 6.0], [3.25, 2.6, 10.5], [5.82, 5.55, 4.17], [0.07, 7.78, 1.59], [0.23, 0.25, 4.59], [4.88, 4.7, 7.98], [10.66, 0.09, 1.51], [11.29, 5.45, 7.16], [7.59, 5.89, 1.12], [5.4, 8.44, 0.04]], "O": [[5.16, 2.62, 6.98], [1.15, 2.34, 4.53], [3.31, 8.93, 2.56], [1.79, 9.56, 8.17], [2.76, 5.98, 0.22], [1.68, 4.59, 5.36], [10.64, 5.12, 3.73], [7.66, 8.14, 0.53], [2.89, 7.25, 9.16], [8.66, 10.13, 10.39], [10.56, 9.85, 8.59], [8.06, 1.73, 0.37], [4.71, 5.06, 2.0], [1.41, 7.34, 6.85], [4.83, 3.42, 4.41], [8.6, 7.01, 3.49], [0.74, 9.88, 2.45], [8.78, 3.37, 7.44], [0.09, 9.51, 6.12], [8.1, 9.84, 7.8], [6.99, 3.92, 5.57], [4.84, 6.04, 6.31], [2.4, 10.62, 4.37], [6.94, 7.75, 8.94], [6.49, 0.91, 9.69], [0.4, 0.48, 7.22], [0.1, 3.2, 6.87], [10.59, 7.26, 5.24], [8.05, 5.69, 10.25], [0.85, 5.78, 9.58], [8.27, 9.91, 4.27], [3.79, 8.42, 6.96], [3.26, 4.54, 9.41], [6.46, 1.34, 5.13], [4.93, 2.0, 0.65], [10.18, 7.94, 10.76], [9.42, 6.6, 8.34], [1.58, 8.16, 4.34], [11.3, 3.28, 1.75], [9.19, 1.46, 2.74], [5.89, 8.33, 2.41], [8.94, 5.48, 5.71], [2.72, 3.57, 1.77], [2.12, 5.75, 2.77], [7.17, 5.41, 7.72], [5.54, 10.01, 8.39], [4.02, 0.87, 8.62], [3.97, 0.49, 5.98], [9.53, 9.45, 1.49], [5.0, 10.28, 4.1], [6.77, 2.33, 2.57], [4.94, 10.67, 10.83], [6.36, 8.37, 6.48], [7.09, 10.87, 2.1], [9.24, 0.8, 8.66], [10.45, 5.79, 0.97], [4.62, 7.76, 4.55], [9.36, 0.95, 5.42], [3.9, 1.18, 3.28], [8.74, 3.93, 1.67], [2.57, 2.48, 6.95], [10.15, 3.91, 10.68]], "Si": [[9.03, 8.85, 0.05], [3.12, 5.19, 1.61], [0.61, 8.06, 5.61], [8.03, 4.53, 6.64], [10.23, 4.17, 0.96], [9.12, 10.54, 8.89], [1.44, 3.11, 5.96], [8.23, 2.4, 1.83], [5.23, 11.29, 9.35], [7.88, 6.39, 8.83], [0.43, 10.25, 7.57], [3.84, 0.07, 4.42], [6.71, 9.01, 7.93], [9.64, 6.17, 4.4], [2.49, 8.12, 7.86], [5.84, 2.78, 5.48], [2.45, 5.79, 9.9], [3.89, 1.59, 7.15], [4.93, 7.59, 6.16], [1.95, 9.44, 3.33], [4.73, 8.85, 3.36]], "Zr": [[10.27, 5.96, 10.21], [4.62, 2.85, 2.44], [10.02, 1.75, 7.04], [7.87, 0.52, 4.0], [7.87, 8.92, 2.58], [6.33, 0.64, 0.48], [1.0, 4.06, 3.32]]}}, "density": {"method": "The volume that VASP's r²SCAN+rVV10 gave after the learned potential's quench.", "known_error": "It was 4% from the measured density (root mean square) in 45 oxide glasses and dense films.", "g_per_cm3": 2.86}, "thermal_conductivity": {"method": "Calculated by the harmonic theory of Allen and Feldman, in r²SCAN+rVV10 without spin, by our plane-wave PAW DFT code. That relaxed the cell's atoms again at its volume, to 0.003 eV/Å, and found its force constants by perturbation theory, at 500 eV and Γ. They were interpolated to 4×4×4 wavevectors, with the long-ranged forces of the Born charges. A mode's diffusivity sums its couplings to the others by the heat flux, and we gave that sum's delta function a Gaussian's standard deviation of 1.2 meV, which is four spacings of the lower half of the modes. The modes have Bose–Einstein statistics, and the structure is frozen at every temperature. Anharmonicity, the long free paths of sound waves, any electrons' heat and a film's interfaces are left out.", "known_error": "It usually reads low, and it failed its check on films. For about 55 bulk oxide glasses at room temperature, it gave a median 0.8 of the measured value, and 0.65 to 1.1 for eight in ten. About a quarter of those were measured as diffusivities, which we multiplied by our own heat capacities. For 19 oxide and nitride films the median was 0.8 too, but that range was 0.5 to 1.6, and it predicted the changes between one laboratory's films no better than assuming none. In–Zn and In–Ga–Zn oxides read 0.45 to 0.75, and no oxide of Hf or Zr could be checked. Other temperatures are nearly unchecked, and the cold values can be much lower still, as Si₃N₄'s was at 100 K.", "at_300_k_w_per_m_k": 0.708, "along_x_y_and_z_at_300_k_w_per_m_k": [0.736, 0.688, 0.7], "by_temperature_w_per_m_k": {"100 K": 0.402, "150 K": 0.528, "200 K": 0.61, "250 K": 0.666, "300 K": 0.708, "400 K": 0.765, "500 K": 0.8, "600 K": 0.824}}, "dielectric_response": {"method": "Perturbation theory in r²SCAN+rVV10 by our DFT code, on a shifted 2×2×2 mesh, with the ions' part from the harmonic modes at Γ. One soft mode can dominate that part in a cell.", "known_error": "These weren't themselves checked against measurements. In 356 oxide cells both constants were a median 2% above those of a method in VASP, whose static constant erred by about 25% against measured oxides. That one was 1.6 to 1.8 times too high for five of nine films with much La or Zr, and only 0.4 to 0.6 of the four highest measured constants, those of Nb₂O₅, SrTa₂O₆, LaLuO₃ and a bismuth borate.", "electronic_dielectric_constant": 2.54, "static_dielectric_constant": 7.59, "mean_born_charges_e": {"Na": 1.1, "O": -1.76, "Si": 3.13, "Zr": 4.28}}, "run_times": ["r²SCAN+rVV10 relaxation, perturbation theory with a field and Allen–Feldman sums in our DFT code (102 atoms): 493 s on 16 vCPUs (AMD EPYC)."]}